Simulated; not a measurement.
{"formula": "CrMn2Ru", "space_group": "Fm-3m", "property": "magnetic ground state among collinear orders", "method": {"name": "r²SCAN", "program": "dft", "known_error": "On metals of V to Ni other than oxides and halides in our tests, it told rightly whether a magnet has a net moment or is an antiferromagnet in 82 of 96, made strong magnets' net moments 14% too large on average, and gave moments to 13 of 22 that have no magnetic order. Its competing phases and elements may have used any of our builds. Put on one zero, their energies agreed within 0.13 meV per atom in nine of ten, but about one magnetic run in fifty ended in another state."}, "notes": ["The moments are spins alone, and a site's is that within a sphere whose radius is about 0.4 of its atom's shortest bond.", "The polarisation is averaged over about 0.1 eV.", "Moments that are too large can reverse the polarisation's sign, as they do in iron.", "In our tests r²SCAN made most magnetic metals' net moments too large, a few by over half. A weak moment can be several times too large, and even a large one may not be real.", "r²SCAN's large moments on Mn made several metals' volumes over 5% too large in our tests."], "caution": "Some of these results are doubtful; see the notes after them.", "structure": {"cell": {"a": 6.037}, "sites": [["Cr", "4a", 0, 0, 0], ["Mn", "8c", 0.25, 0.25, 0.25], ["Ru", "4b", 0.5, 0.5, 0.5]], "relaxed_in": "r²SCAN", "starting_structure": "a calculated one from the Alexandria database"}, "values": {"magnetic_order": "ferrimagnetic", "kind_of_order_is_decided_in_this_method": true, "net_moment_μB_per_formula_unit": 4.07, "magnetisation_T": 0.86, "site_moments_μB": {"Cr": -3.09, "Mn": 3.56, "Ru": 0.34}, "spin_polarisation_at_fermi_level_percent": 71, "list_of_orders": [{"order": "the ground state's order (spins opposed in all of the Cr–Mn pairs at 2.61 Å and none of the Mn–Mn pairs at 3.02 Å)", "energy_meV_per_magnetic_atom": 0}, {"order": "spins opposed in 3/4 of the Cr–Mn pairs at 2.61 Å and half of the Mn–Mn pairs at 3.02 Å", "energy_meV_per_magnetic_atom": 272}, {"order": "spins opposed in half of the Cr–Mn pairs at 2.61 Å and 1/3 of the Mn–Mn pairs at 3.02 Å", "energy_meV_per_magnetic_atom": 277}]}, "ground_state": {"method": "r²SCAN", "program": "dft", "energy_above_hull_meV_per_atom": 0}, "notes_on_the_results": {"notes": ["By their coarse meshes of k-points, the list's energies can be several meV off.", "Spins are opposed in all of the Cr–Mn pairs at 2.61 Å and in none of the Mn–Mn pairs at 3.02 Å.", "This is the lowest state found from eight collinear starts. The list's distances and energies, per Cr or Mn atom, are from rougher runs with fewer k-points, on the structure relaxed from parallel spins. Some spins of a parallel start turned over by themselves, so there is no relaxed parallel state to compare with. The list leaves out further states, from +331 up.", "It isn't a half-metal: the minority spin has a gap of 0.25 eV, but the Fermi level lies 0.29 eV below it."]}}